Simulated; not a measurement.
{"formula": "HfPd6Pt5", "space_group": "Immm", "property": "orbital make-up of the electronic states", "method": {"name": "r²SCAN, with Löwdin's projections of the states", "program": "our DFT code", "known_error": "In our tests on 61 crystals, our DFT code and VASP agreed within 0.05 eV on a centre and 1 point on a share nine times in ten, but another choice of orbitals often changes a share by 10 to 60% of itself, and typically moves a centre by 0.1 eV, or by 0.3 for an early metal's d and 0.7 for a metal's p."}, "notes": ["Our DFT code projects the states on free atoms' orbitals, made orthogonal by Löwdin's method, and our own script averages over energy, so counts and shares are approximate.", "A shell's centre is the mean energy of the middle 80% of its filled states, over all its element's atoms, and its marks are the means around their 10% and 90% points. Its count includes its share of the bonds, so a formally empty shell has one too.", "Energies are from the Fermi level, and states are counted down to −12 eV, or −17 for Hf 5d. A shell may have gaps between its marks, so its centre is a mean and needn't be a level. Weight in a distant band can pull a mark far out, and the centre too.", "Densities of states are of both spins, and are converged to about 5%, except beside narrow peaks and in dips. Those at the Fermi level are averaged over about 0.1 eV, so beside a steep edge they take in its tail.", "The rest of the states lies in shells that aren't named, such as most elements' outer s, or in no orbital, as between the atoms. Most metals' empty p shells aren't projected on, so their neighbours' counts and shares take in part of that weight.", "These states are calculated without spin–orbit coupling, which would split Hf 5d and Pt 5d."], "structure": {"cell": {"a": 3.929, "b": 7.946, "c": 11.828}, "sites": [["Hf", "2a", 0, 0, 0], ["Pd", "4h", 0, 0.2544, 0.5], ["Pd", "8l", 0, 0.2478, 0.1674], ["Pt", "2d", 0.5, 0, 0.5], ["Pt", "4i", 0, 0, 0.3389], ["Pt", "4j", 0.5, 0, 0.1661]], "relaxed_in": "r²SCAN", "starting_structure": "a calculated one from the Alexandria database"}, "values": {"filled_shells": {"Hf 5d": {"electrons_per_atom": 2.7, "centre_eV": -3.46, "lower_mark_eV": -5.6, "upper_mark_eV": -1.1}, "Pd 4d": {"electrons_per_atom": 9.3, "centre_eV": -2.85, "lower_mark_eV": -5.1, "upper_mark_eV": -0.7}, "Pt 5d": {"electrons_per_atom": 9.0, "centre_eV": -3.05, "lower_mark_eV": -5.3, "upper_mark_eV": -0.6}}, "states_at_the_fermi_level_per_eV_per_atom": 1.1, "mean_states_per_eV_per_atom_in_ranges_from_the_fermi_level": {"−1.5 to 0 eV": 1.37, "−0.3 to 0 eV": 1.31, "0 to 0.3 eV": 0.77, "0 to 1.5 eV": 0.43}, "shares_at_the_fermi_level_percent": {"Pt 5d": 48, "Pd 4d": 43, "Hf 5d": 2, "the rest": 7}, "states_at_the_fermi_level_per_eV_per_atom_of_its_element": {"Hf 5d": 0.21, "Pd 4d": 0.94, "Pt 5d": 1.27}}, "ground_state": {"method": "r²SCAN", "program": "our DFT code", "energy_above_hull_meV_per_atom": 38, "magnetic_order": "none"}, "notes_on_the_results": {"notes": ["Within 1.5 eV of the Fermi level the density of states, per eV and atom and averaged over about 0.1 eV, is highest (1.55) at −0.45 eV. Within 1.5 eV of the Fermi level it is lowest (0.28) at +1.20 eV."]}, "run_times": {"this_property": ["Our DFT code, r²SCAN single point with density of states (12 atoms, 10×10×10 k-mesh, 19×19×19 k-mesh for the density of states): 4.3 min on 16 vCPUs (Intel Xeon)."]}}